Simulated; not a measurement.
{"formula": "Eu2MgSi2O7", "space_group": "P-42_1m", "property": "piezoelectric response", "method": {"name": "PBEsol+U (U = 8.8 eV on Eu), from the Berry phases and stresses of strained cells, the Born charges and the vibrations at Γ, at 0 K, in its magnetic order", "program": "dft", "known_error": "In our tests of r²SCAN on three crystals like wurtzite, d₃₃ was 2 to 20% from the measured one, and a soft crystal's coefficients, or those whose electrons' and atoms' parts largely cancel, can be much further off; none of those tests was on a magnet or was in PBEsol+U."}, "notes": ["The coefficients are the independent ones of one domain, in Voigt's notation, with x along a and y in the plane of a and b. e is for a held strain, and d for a free crystal. Both change sign in the inverted crystal.", "The remaining notes are on the crystal's structure and ground state.", "r²SCAN can make the volume of a compound of divalent Eu 5% too small.", "r²SCAN puts europium's filled 4f states too high, so the real gap may be much wider than r²SCAN's.", "r²SCAN can choose the wrong magnetic order, or give one to a crystal that really has none."], "caution": "The crystal's structure or ground state is in some doubt; see the notes after the results.", "structure": {"cell": {"a": 7.999, "c": 5.15}, "sites": [["Eu", "4e", 0.1644, 0.6644, 0.4912], ["Mg", "2a", 0, 0, 0], ["Si", "4e", 0.3608, 0.8608, 0.0557], ["O", "2c", 0, 0.5, 0.8395], ["O", "4e", 0.359, 0.859, 0.744], ["O", "8f", 0.0795, 0.1896, 0.801]], "relaxed_in": "r²SCAN", "starting_structure": "a measured one from the Crystallography Open Database"}, "values": {"largest_longitudinal_e_C_per_m2": 0.02, "largest_longitudinal_d_pC_per_N": 0.0, "largest_shear_d_pC_per_N": 2.9, "size_of_hydrostatic_d_pC_per_N": 0.0, "largest_longitudinal_g_mV_m_per_N": 0.0, "largest_thickness_coupling_k2_percent": 0.0, "largest_shear_thickness_coupling_k2_percent": 0.1, "largest_clamped_film_e31f_C_per_m2": 0.15, "largest_harvesting_figure_GPa": 0.35, "e_C_per_m2": {"e14": 0.06, "e36": -0.15}, "d_pC_per_N": {"d14": 1.4, "d36": -2.9}, "elastic_constants_GPa": {"C11": 154, "C12": 73.7, "C13": 59.6, "C33": 144, "C44": 40.5, "C66": 54.0}}, "ground_state": {"method": "r²SCAN", "program": "dft", "energy_above_hull_meV_per_atom": 0, "magnetic_order": "ferromagnetic", "kind_of_order_is_decided_in_this_method": false}, "notes_on_the_results": {"notes": ["In r²SCAN the gap is under 0.3 eV, so the crystal was relaxed again in PBEsol+U, with a U of 8.8 eV on Eu. These results are for that crystal, and the structure that is given is the one from which it began. The new cell is 0.3% larger, and its gap on the k-mesh is 3.25 eV. Part of any difference from a crystal whose values are in another functional is then the functional's.", "The longitudinal e is largest in size along (x, y, z) = (0.58, 0.58, 0.58), at −0.02 C/m². Of that, +0.05 comes from the electrons with the atoms held, and −0.07 from the atoms' shifts, to which the vibration at 901 cm⁻¹ (57% O and 43% Si, by kinetic energy) gives −0.15.", "A plate's most nearly longitudinal thickness vibration has a coupling k² of under 0.1%, however the plate is cut. A shear thickness vibration's k² is up to 0.1%, with the normal along the lattice's [110]. Its motion is along (x, y, z) = (0.00, 0.00, 1.00), with an e of 0.06 C/m² in size and a stiffness at zero field of 40.5 GPa. The static permittivity along that normal is 9.9.", "In a film that its substrate holds in the plane, the transverse coefficient e₃₁,f, which is the charge on its faces for a stretch in the plane, is up to 0.15 C/m² in size, with the film's normal along c. With that normal, e₃₁,f is −0.15 C/m² for a stretch along (x, y, z) = (0.71, 0.71, 0.00), against +0.15 for one across that. Of the −0.15, +0.04 comes from the electrons with the atoms held, and −0.19 from the atoms' shifts, to which the vibration at 964 cm⁻¹ (53% O and 47% Si, by kinetic energy) gives −0.12. The harvesting figure e₃₁,f²/ε is up to 0.35 GPa, with the normal along c, where the film's relative permittivity is 7.7.", "In size, the largest longitudinal d is 0.0 pC/N, along (x, y, z) = (0.58, 0.58, 0.58). The largest voltage coefficient g of a plate with electrodes on its faces, which is d over the free crystal's permittivity, both along its normal, is 0.0 mV m/N, along (x, y, z) = (0.56, 0.56, 0.61). The largest shear coefficient of any cut is 2.9 pC/N in size, with the field along c, and the shear in the plane normal to the field. The crystal isn't polar, so an equal pressure on all sides gives no polarisation.", "The remaining notes are on the crystal's structure and ground state.", "The magnetic order is undecided, since the lowest states are too close to rank with confidence.", "The gap depends on the order: in r²SCAN and on the same k-points, another state, with opposed spins and no net moment, has a gap that is 0.12 eV wider."]}, "run_times": {"this_property": ["PBEsol+U single point (24 atoms, 24 k-points, spin-polarised): 24 s on 4 vCPUs (Intel Xeon).", "PBEsol+U single point (24 atoms, 175 k-points, spin-polarised): 39 s on 16 vCPUs (Intel Xeon).", "PBEsol+U relaxation (24 atoms, 24 k-points, spin-polarised, 5 steps): 47 s on 4 vCPUs (Intel Xeon).", "PBEsol+U single point with band energies, 3 runs (24 atoms, 175 k-points, spin-polarised): from 29 s (bands at 13 k-points) to 50 s (bands at 40 k-points) on 16 vCPUs (Intel Xeon), summing to 1.9 min.", "PBEsol+U DFPT Γ-point phonons, permittivity and Born charges with their ground state (24 atoms, 24 k-points, further k-points of its own for the field's response, spin-polarised): 3.7 min on 16 vCPUs (Intel Xeon).", "PBEsol+U single point with Berry-phase polarisation, 5 runs (24 atoms, 45 k-points, spin-polarised): 45 to 75 s each on 4 vCPUs (Intel Xeon), summing to 5.2 min.", "Together these used 2.1 vCPU-hours."]}}